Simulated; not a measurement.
{"formula": "TiS2", "space_group": "Fd-3m", "property": "optical response and colour of a metal", "method": {"name": "r²SCAN", "program": "dft", "known_error": "In our tests on 21 metals, its reflectance near 633 nm missed the measured one by 4 percentage points in the median, but by 19 to 28 in copper, TiN and AuAl₂, and in an earlier test by 38 in VN."}, "notes": ["The spectrum is that of independent particles, without local fields or spin–orbit coupling. The free electrons' damping isn't calculated, but taken as 0.1 eV. The transitions between bands are smeared by 0.1 eV, and their lifetimes, which would smooth peaks and dips, are left out.", "A reflectance is a flat surface's at normal incidence, and the colour is that of its mirror reflection in daylight. They and ε are means over polarisations. The film is free-standing and has that mean ε, and the sunlight is AM1.5G. The sphere is far smaller than the wavelength, and a value for a range is a mean over photon energy. The dip is the lowest clear local minimum from 390 to 750 nm, and its place is only rough.", "The remaining notes are on the crystal's structure and ground state.", "A real form can lie above another if it is made at high pressure or temperature. DFT can also misrank two forms, as r²SCAN puts rutile above anatase, and hcp Co above bcc."], "caution": "Some of these results are doubtful; see the notes after them.", "structure": {"origin_choice": 2, "cell": {"a": 9.813}, "sites": [["Ti", "16c", 0, 0, 0], ["S", "32e", 0.2473, 0.2473, 0.2473]], "relaxed_in": "r²SCAN", "starting_structure": "a calculated one from the Materials Project"}, "values": {"unscreened_plasma_energy_of_free_electrons_eV": null, "lowest_plasmon_eV": null, "interband_onset_eV": null, "reflectance_percent": {"450 nm": 25, "550 nm": 31, "633 nm": 51, "650 nm": 50}, "permittivity_at_633_nm": {"ε1": 1.7, "ε2": 18}, "dip_in_reflectance": {"wavelength_nm": 440, "reflectance_percent": 25}, "interband_ε2": {"0.5 eV": 7.9, "0.75 eV": 6.3, "1 eV": 7.2, "1.25 eV": 11, "1.5 eV": 14, "2 eV": 16, "3 eV": 5.3, "5 eV": 9.4}, "colour_CIELAB": {"L*": 66, "a*": 12, "b*": 14, "C*": 18}, "sunlight_absorbed_by_an_opaque_piece_percent": 61, "daylight_through_a_10_nm_film_percent": 45, "absorption_of_a_small_sphere_in_water_um2_per_um3": {"400 to 700 nm": 16, "700 to 1350 nm": 3.7}, "mean_interband_ε2_from_800_to_2500_nm": 9.1}, "ground_state": {"method": "r²SCAN", "program": "dft", "energy_above_hull_meV_per_atom": 17, "magnetic_order": "none"}, "notes_on_the_results": {"notes": ["In this method it is a semimetal, whose few free carriers depend on how the Fermi level is smeared. Their plasma energy comes out about 0.4 eV, which is too rough to count as a value, and the plasmon gets none either.", "Up to 8 eV, the mean ε₂ of the transitions between bands has local peaks of 20 at 1.9 eV and 12 at 4.3 eV. It is already over 1 at 0.3 eV, the lowest energy that is looked at, so no onset is given.", "Between 0.5 and 5 eV, a small sphere of it in water absorbs with its most prominent peak at 2.17 eV, where its cross-section for each volume is 22 μm² per μm³ and ε is 0.93 + 8.4i. By 5 eV that cross-section has risen further, to 52. The sphere's plasmon needs ε₁ near −3.5 and a small ε₂.", "The remaining notes are on the crystal's structure and ground state.", "The crystal lies 17 meV per atom above another structure of this formula, one from the Materials Project in space group P-3m1.", "The ground state's bands, in r²SCAN, touch or overlap only slightly, and that functional can close a real gap."]}, "run_times": {"this_property": ["r²SCAN single point with independent-particle optics (12 atoms, 7×7×7 k-mesh, 89 empty bands): 5.8 min on 4 vCPUs (AMD EPYC)."]}}